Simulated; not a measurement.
{"formula": "Gd(OH)Se", "space_group": "P2_1/m", "property": "electric field gradients and quadrupole couplings", "method": {"name": "r²SCAN", "program": "dft", "known_error": "In our tests on 74 crystals, none a known magnet or with a U, 83 quadrupole couplings lay typically 10% from the measured ones, but small ones can be far off, and in four salts with nearly degenerate d orbitals Fe's Mössbauer splittings were mostly 1.6 to 3 times too large."}, "notes": ["The gradients are for atoms at rest. Vzz is the tensor's principal value of largest size. A coupling is the size of eQVzz/h, for the isotope's tabulated quadrupole moment Q (Stone, IAEA, INDC(NDS)-0833, 2021).", "Spin–orbit coupling is left out, which can move the gradients at and beside Gd. In our tests it moved some heavy elements' by next to nothing, and Bi's in Bi₂Se₃ by over half.", "The gradient at Gd is less sure than the known error says: in our tests on three metals, Gd's was 0.4 to 1.6 times the measured one.", "The gradients are those of the magnetic state, whose order, uneven filling of the orbitals or slight distortion can give a site a gradient or an asymmetry that the structure's symmetry forbids. Where it makes a site's atoms differ, the largest is given. An NQR line leaves out the hyperfine field of that order, which would split it.", "Our tests had no ²H. Where water or a CH₃, NH₃ or NH₄ group turns, a measured coupling is an average, and can be far smaller.", "The remaining notes are on the crystal's structure and ground state.", "The gap in r²SCAN is typically 20 to 30% too narrow, by our tests.", "r²SCAN can choose the wrong magnetic order, or give one to a crystal that really has none."], "values": {"sites": {"Gd": {"Vzz_1e21_V_per_m2": 9.02, "asymmetry": 0.26, "isotope": "155Gd", "quadrupole_coupling_size_MHz": 277, "highest_NQR_line_MHz": 140}, "O": {"Vzz_1e21_V_per_m2": 11.0, "asymmetry": 0.03, "Vzz_axis": "along a (towards a neighbouring H)", "isotope": "17O", "quadrupole_coupling_size_MHz": 6.8, "highest_NQR_line_MHz": 2.04}, "H": {"Vzz_1e21_V_per_m2": 4.04, "asymmetry": 0.01, "isotope": "2H", "quadrupole_coupling_size_MHz": 0.279, "highest_NQR_line_MHz": 0.21}, "Se": {"Vzz_1e21_V_per_m2": 2.66, "asymmetry": 0.6}}}, "structure": {"cell": {"a": 5.757, "b": 4.063, "c": 6.519, "beta": 114.31}, "sites": [["Gd", "2e", 0.1478, 0.25, 0.2808], ["O", "2e", 0.8297, 0.25, 0.9055], ["H", "2e", 0.6567, 0.25, 0.8959], ["Se", "2e", 0.6862, 0.25, 0.3539]], "relaxed_in": "r²SCAN", "starting_structure": "a calculated one, made by putting other elements into a structure from the Materials Project or the Crystallography Open Database and relaxing it with the learned potential PET-OMat"}, "ground_state": {"method": "r²SCAN", "program": "dft", "energy_above_hull_meV_per_atom": 0, "magnetic_order": "antiferromagnetic"}, "notes_on_the_results": {"notes": ["By Löwdin's projections, O's p orbital along the axis of Vzz holds 1.50 electrons, and the two across it 1.76 each on average. These counts move charge from anions to cations, so they compare only between sites with like neighbours, and to about 0.03 electron. In our tests such counts followed large changes of a gradient, but not always those of about 10%."]}, "run_times": {"this_property": ["r²SCAN single point with electric field gradients (16 atoms, 144 k-points, spin-polarised): 30 s on 16 vCPUs (Intel Xeon).", "r²SCAN single point (16 atoms, 144 k-points, spin-polarised): 39 s on 16 vCPUs (Intel Xeon).", "Together these used 18 vCPU-minutes."]}}